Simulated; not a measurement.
{"formula": "Tl2(SeH)Cl", "space_group": "P2_1/m", "property": "band gap", "method": {"name": "HSE06, without phonons or spin–orbit coupling, but for the values that name the coupling", "program": "dft", "known_error": "In our tests on ten halides of Tl or Pb, HSE06 without spin–orbit coupling missed the measured gap by 0.3 eV on average, either way."}, "notes": ["HSE06's band edges were sought on its k-mesh, at points where the ground state's bands lie at or near their edges, and where its own levels pointed to a narrower gap. So a place that symmetry doesn't fix is usually taken from those bands, and is only rough.", "The change that spin–orbit coupling makes to the gap is from HSE06 made self-consistent with it.", "In our tests on five halides of Tl or Pb, HSE06's gap with the coupling was 0.4 to 1.0 eV narrower than the measured one.", "Coordinates of k are in the reciprocal axes of the conventional cell."], "caution": "The crystal's structure or ground state is in some doubt; see the notes after the results.", "values": {"band_gap_eV": 1.98, "gap_type": "indirect", "valence_top_at": "near k = (0.5, 0.43, −0.5)", "conduction_bottom_at": "near k = (0.25, 0, −0.34)", "least_direct_gap_eV": 2.14, "least_direct_gap_at": "near k = (0.26, 0, −0.33)", "band_gap_with_spin_orbit_eV": 1.77, "least_direct_gap_with_spin_orbit_eV": 1.93}, "structure": {"cell": {"a": 6.761, "b": 4.901, "c": 8.496, "beta": 113.43}, "sites": [["Tl", "2e", 0.1316, 0.25, 0.4352], ["Tl", "2e", 0.6888, 0.25, 0.9101], ["H", "2e", 0.6131, 0.25, 0.2036], ["Se", "2e", 0.5574, 0.25, 0.3547], ["Cl", "2e", 0.0729, 0.25, 0.8306]], "relaxed_in": "r²SCAN+rVV10", "starting_structure": "a calculated one from the Alexandria database"}, "ground_state": {"method": "r²SCAN+rVV10", "program": "dft", "energy_above_hull_meV_per_atom": 36, "band_gap_eV": 1.63, "band_gap_with_spin_orbit_eV": 1.42, "magnetic_order": "none"}, "notes_on_the_results": {"notes": ["The remaining notes are on the crystal's structure and ground state.", "The crystal's relaxation moved far from the starting structure."]}, "run_times": {"this_property": ["HSE06 single point with band energies, 2 runs (10 atoms): 14 s (18 k-points, bands at 4 k-points) and 35 s (50 k-points, bands at 11 k-points) on 16 vCPUs (Intel Xeon).", "HSE06+SOC single point with band energies (10 atoms, 18 k-points, bands at 4 k-points): 88 s on 16 vCPUs (Intel Xeon).", "Together these used 37 vCPU-minutes."]}}